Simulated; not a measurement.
{"formula": "CsCrH4", "space_group": "C2/m", "property": "Bader charges", "method": {"name": "r²SCAN, with Bader's analysis of the density", "program": "our DFT code", "known_error": "In our tests on over 100 crystals, our DFT code's and VASP's mean charges of an element differed by 0.01 e in the median, and by about 0.3 e at most, in perchlorates, where our DFT code's match a calculation with all the electrons."}, "notes": ["Sites are numbered by element in the order of the structure's list, and are given only where an element's atoms differ by 0.05 e or more.", "A Bader charge is not an oxidation state: in a salt it's usually smaller, and in an alloy it also counts how the atoms share the space.", "Our own script averages the atoms' charges, and gives any maximum of the density on a bond between two like atoms of a non-metal or metalloid to those atoms.", "The remaining notes are on the crystal's structure and ground state.", "r²SCAN can choose the wrong magnetic order, or give one to a crystal that really has none."], "caution": "The crystal's structure or ground state is in some doubt; see the notes after the results.", "values": {"mean_charges_e": {"Cs": 0.82, "Cr": 1.21, "H": -0.51}, "charges_of_unlike_sites_e": {"H1": -0.56, "H2": -0.5, "H3": -0.48}, "mean_basin_volumes_Å3": {"Cs": 38.5, "Cr": 10.9, "H": 10.6}}, "structure": {"cell": {"a": 12.503, "b": 6.419, "c": 4.801, "beta": 104.6}, "sites": [["Cs", "4i", 0.1807, 0, 0.1477], ["Cr", "4i", 0.4651, 0, 0.7116], ["H", "4g", 0, 0.3191, 0], ["H", "4i", 0.3353, 0, 0.7388], ["H", "8j", 0.0854, 0.3365, 0.5694]], "relaxed_in": "r²SCAN", "starting_structure": "a calculated one from the Alexandria database"}, "ground_state": {"method": "r²SCAN", "program": "our DFT code", "energy_above_hull_meV_per_atom": 32, "magnetic_order": "antiferromagnetic"}, "notes_on_the_results": {"notes": ["The remaining notes are on the crystal's structure and ground state.", "Without a U, the gap in r²SCAN of a compound with moments on an open d shell can be several times too narrow."]}, "run_times": {"this_property": ["Our DFT code, r²SCAN single point with Bader charges (12 atoms, 192 k-points, spin-polarised): 25 s on 16 vCPUs (Intel Xeon)."]}}